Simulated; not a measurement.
{"formula": "RhSb2", "space_group": "P2_1/c", "property": "Seebeck coefficient against doping and temperature", "of": {"carriers": "electrons"}, "method": {"name": "Boltzmann equation at a constant relaxation time, on r²SCAN's bands with spin–orbit coupling", "program": "The DFT code and BoltzTraP2 26.3.1", "known_error": "In our tests on six undoped semimetals at 300 K, it had the wrong sign in four, and missed the measured coefficients by 9 to 177 μV/K. In later tests with the DFT code on ScAs and WSi₂, whose bands overlap by over 1 eV, it had the right signs, and missed their small coefficients by up to 7 μV/K. In our tests on 18 doped crystals with gaps under 1 eV in r²SCAN, it missed 76 measured coefficients by 24 μV/K in the median, and nine in ten by under 100."}, "notes": ["BoltzTraP2 interpolated the bands from 595 k-points that symmetry leaves distinct, and misses further points near the edges by about 3 meV.", "In an intermetallic compound of a transition metal, HSE06 can make the gap far too wide.", "Each mass is that of one parabolic band with as many electrons and the same conductivity or Seebeck coefficient. Those are of the electrons alone, and count the undoped crystal's own among them.", "The values without an axis are for grains of all orientations side by side. In so low a symmetry the axes are the conductivity's principal ones, which are found anew at each doping and temperature.", "While one sign of carrier conducts, the coefficient depends on how the relaxation time changes with energy, and not on its length. The second set of values has scattering in proportion to the density of states, which in doped crystals missed measurements by more, nearly always falling short, and sometimes had the wrong sign.", "Doping only moves the Fermi level in the static crystal's bands, which is crude at 10²¹ per cm³. Phonon drag and polarons are left out, and whether the crystal can be so doped or so heated isn't calculated."], "caution": "Some of these results are doubtful; see the notes after them.", "values": {"net_doping_per_cm3": [1e+18, 1e+19, 1e+20, 1e+21], "seebeck_coefficient_microvolt_per_K": {"300 K": [-36, -226, -173, -76], "600 K": [-9, -45, -213, -123], "900 K": [-6, -17, -108, -148]}, "seebeck_coefficient_with_scattering_by_density_of_states_microvolt_per_K": {"300 K": [21, -105, -60, -48], "600 K": [67, 53, -59, -81], "900 K": [55, 51, 9, -97]}, "seebeck_coefficient_by_axis_microvolt_per_K": {"best conducting": {"300 K": [-56, -243, -151, -89], "600 K": [-14, -49, -213, -136], "900 K": [-38, -48, -138, -158]}, "second": {"300 K": [26, -189, -218, -60], "600 K": [-63, -99, -234, -104], "900 K": [-20, -30, -113, -131]}, "third": {"300 K": [-68, -229, -166, -70], "600 K": [55, 22, -179, -120], "900 K": [59, 50, -45, -146]}}, "conductivity_over_relaxation_time_1e18_per_ohm_m_s": {"300 K": [0.52, 0.81, 6.0, 50], "600 K": [3.9, 3.9, 6.5, 48], "900 K": [10, 10, 11, 46]}, "conductivity_over_relaxation_time_by_axis_1e18_per_ohm_m_s": {"best conducting": {"300 K": [0.72, 1.3, 8.9, 72], "600 K": [5.1, 5.1, 8.5, 71], "900 K": [13, 13, 15, 69]}, "second": {"300 K": [0.43, 0.6, 5.0, 47], "600 K": [3.3, 3.4, 6.5, 44], "900 K": [9.5, 9.5, 11, 41]}, "third": {"300 K": [0.4, 0.58, 4.0, 31], "600 K": [3.1, 3.1, 4.3, 30], "900 K": [8.5, 8.4, 8.3, 29]}}, "undoped_seebeck_coefficient_microvolt_per_K": {"300 K": 2, "600 K": -6, "900 K": -5}, "undoped_seebeck_coefficient_with_scattering_by_density_of_states_microvolt_per_K": {"300 K": 44, "600 K": 69, "900 K": 55}, "undoped_seebeck_coefficient_by_axis_microvolt_per_K": {"best conducting": {"300 K": -2, "600 K": -10, "900 K": -37}, "second": {"300 K": 62, "600 K": -59, "900 K": -19}, "third": {"300 K": -58, "600 K": 58, "900 K": 60}}, "undoped_conductivity_over_relaxation_time_1e18_per_ohm_m_s": {"300 K": 0.52, "600 K": 3.9, "900 K": 10}, "undoped_conductivity_over_relaxation_time_by_axis_1e18_per_ohm_m_s": {"best conducting": {"300 K": 0.72, "600 K": 5.1, "900 K": 13}, "second": {"300 K": 0.45, "600 K": 3.3, "900 K": 9.5}, "third": {"300 K": 0.4, "600 K": 3.2, "900 K": 8.5}}, "undoped_carriers_of_each_sign_per_cm3": {"300 K": 3.7e+18, "600 K": 3.1e+19, "900 K": 9.6e+19}, "fermi_level_above_the_conduction_band_bottom_eV": {"300 K": [-0.03, -0.01, 0.07, 0.2], "600 K": [-0.05, -0.04, 0.02, 0.19], "900 K": [-0.06, -0.06, -0.02, 0.16]}, "conductivity_mass_in_electron_masses": {"300 K": [0.43, 0.44, 0.47, 0.56], "600 K": [0.51, 0.51, 0.52, 0.58], "900 K": [0.57, 0.57, 0.57, 0.62]}, "seebeck_mass_in_electron_masses": {"300 K": [1.2, 1.2, 1.6, 2.6], "600 K": [2.0, 2.0, 2.1, 2.3], "900 K": [2.1, 2.1, 2.1, 2.1]}, "highest_power_factor_over_relaxation_time_1e10_W_per_m_K2_s": {"300 K": 30, "600 K": 74, "900 K": 100}, "doping_at_that_power_factor_per_cm3": {"300 K": 7e+20, "600 K": 8e+20, "900 K": 1e+21}, "seebeck_coefficient_at_that_power_factor_microvolt_per_K": {"300 K": -91, "600 K": -138, "900 K": -148}, "with_a_coefficient_of_at_least_100_microvolt_per_K": {"highest_power_factor_over_relaxation_time_1e10_W_per_m_K2_s": {"300 K": 29}, "doping_at_that_power_factor_per_cm3": {"300 K": 5e+20}, "seebeck_coefficient_at_that_power_factor_microvolt_per_K": {"300 K": -101}}, "gap_of_these_bands_eV": 0.07}, "structure": {"cell": {"a": 6.661, "b": 6.606, "c": 6.738, "beta": 116.21}, "sites": [["Rh", "4e", 0.2288, -0.0001, 0.2133], ["Sb", "4e", 0.1552, 0.1378, 0.8252], ["Sb", "4e", 0.349, 0.6357, 0.1274]], "relaxed_in": "r²SCAN", "starting_structure": "a measured one from the Crystallography Open Database"}, "ground_state": {"method": "r²SCAN", "program": "dft", "energy_above_hull_meV_per_atom": 0, "magnetic_order": "none"}, "notes_on_the_results": {"notes": ["The undoped crystal's own electrons and holes change the coefficient by 10 μV/K or more up to 10¹⁹ per cm³ at 300 K, up to 10²⁰ at 600 K and up to 10²⁰ at 900 K, and the second set's often at heavier doping and lower temperature too. Those values hang on the gap, and on giving electrons and holes the same relaxation time. HSE06 gives these bands a gap of 0.14 eV.", "The bands have a gap of 0.07 eV, against a gap of 0.06 eV without spin–orbit coupling. A narrow gap or an overlap can change much with the method, and these results with it.", "Within 0.3 eV of their bottom, the conduction bands have minima at the zone-boundary point k = (0.5, 0.5, −0.5) (one valley), at the zone-boundary point k = (0.5, 0, 0) (one valley, 0.01 eV higher), at a point near k = (0.22, 0.45, 0.25) (2 valleys, 0.08 eV higher), at the zone-boundary point k = (0.5, 0.5, −0.5) (one valley, 0.11 eV higher) and further off at other points. Here k is in the reciprocal axes of the conventional cell. Valleys with a barrier of under 15 meV between them count as one.", "The undoped values hang on the gap, and the coefficient above all on the assumption that electrons and holes have the same relaxation time. At 600 and 900 K the two sets disagree even in its sign, so the bands alone don't settle it.", "The highest power factor is sought among the dopings of 10¹⁷ to 10²¹ per cm³ that give the coefficient the carriers' own sign, and leave the Fermi level within 0.5 eV of the gap. At 900 K it is still rising at one of those limits. At 300 K its coefficient is under 100 μV/K in size, so the carriers' own conduction of heat would leave a poor thermoelectric.", "The remaining notes are on the crystal's structure and ground state.", "In r²SCAN, a gap as narrow as this crystal's is often half the real one, or less."]}, "run_times": {"this_property": ["r²SCAN+SOC single point with band energies, 6 runs (12 atoms, 72 k-points): from 28 s (bands at 24 k-points) to 66 s (bands at 134 k-points) on 16 vCPUs (AMD EPYC), summing to 5.4 min.", "BoltzTraP2, band interpolation and Boltzmann transport (12 atoms, 9 bands, 595 irreducible k-points): 29 s on 4 vCPUs (AMD EPYC).", "BoltzTraP2, band interpolation and search for valleys (12 atoms, 9 bands, 595 irreducible k-points): 21 s on 4 vCPUs (AMD EPYC).", "Together these used 90 vCPU-minutes."]}}